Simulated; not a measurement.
{"formula": "C12H18CuN4O4", "space_group": "P2_1", "property": "relaxed structure and formation energy", "method": {"name": "r²SCAN+rVV10", "program": "dft", "known_error": "On molecular and organic crystals with hydrogen in our tests, none with a Hubbard U, it put 14 formation energies 0.1 eV per atom below their measured enthalpies, and made volumes 5% too small, on average. Its competing phases and elements may have used any of our builds. Put on one zero, their energies agreed within 0.13 meV per atom in nine of ten, but about one magnetic run in fifty ended in another state."}, "notes": ["The hull is built from a list of measured and predicted phases of these elements, in the same method. Most of those were relaxed by a learned potential and then loosely by DFT, which in a few left the potential's cell as it was.", "In our tests the cohesive energies of 22 transition metals missed by 0.4 eV per atom on average, and a compound carries its elements' errors in proportion.", "The formation energy leaves out zero-point energy, which matters with so much hydrogen, and in our tests those of compounds rich in N–H bonds lay 0.06 to 0.19 eV per atom below their measured enthalpies.", "The cohesive energy is relative to free atoms, and not to free molecules.", "An organic compound can lie far above the hull and still keep, since its bonds change only over high barriers.", "The groups are judged by their atoms' distances, and leave out bonds to metals.", "A label such as N1 counts that element's sites, in the structure's order.", "The formation energy is relative to N₂ molecules, H₂ molecules, fcc Cu, graphite and O₂ molecules.", "Our list of phases has no other structure of this formula, so none was compared.", "r²SCAN binds monovalent Cu in oxides too weakly against divalent Cu and the metal, by about 0.1 eV for each Cu atom in our test against measurement. So it makes Cu₂O unstable against CuO and Cu, though the real one is stable.", "Without a U, the gap in r²SCAN+rVV10 of a compound with moments on an open d shell can be several times too narrow.", "r²SCAN+rVV10 can choose the wrong magnetic order, or give one to a crystal that really has none."], "caution": "Some of these results are doubtful; see the notes after them.", "structure": {"cell": {"a": 6.645, "b": 10.286, "c": 9.846, "beta": 102.84}, "sites": [["N", "2a", 0.0068, 0, 0.4155], ["N", "2a", 0.0692, 0.6258, 0.8509], ["N", "2a", 0.219, 0.9644, 0.0923], ["N", "2a", 0.2991, 0.8599, 0.3332], ["H", "2a", -0.0062, 0.0742, 0.4819], ["H", "2a", 0.0497, 0.3226, 0.4865], ["H", "2a", 0.0477, 0.7239, 0.8584], ["H", "2a", 0.1131, 0.6478, 0.0697], ["H", "2a", 0.173, 0.9086, 0.5965], ["H", "2a", 0.1935, 0.3994, 0.7439], ["H", "2a", 0.2562, 0.5213, 0.0188], ["H", "2a", 0.2407, 0.6924, 0.7114], ["H", "2a", 0.2256, 0.0916, 0.8076], ["H", "2a", 0.3023, 0.5203, 0.3686], ["H", "2a", 0.3197, 0.4752, 0.6247], ["H", "2a", 0.191, 0.4326, 0.2463], ["H", "2a", 0.2904, 0.2041, 0.0371], ["H", "2a", 0.3555, 0.2775, 0.3608], ["H", "2a", 0.387, 0.5976, 0.8469], ["H", "2a", 0.4146, 0.1585, 0.6297], ["H", "2a", 0.446, 0.8774, 0.9087], ["H", "2a", 0.5111, 0.1689, 0.4272], ["Cu", "2a", 0.1721, 0.0259, 0.2677], ["C", "2a", 0.0558, 0.9714, 0.9874], ["C", "2a", 0.0794, 0.8809, 0.4944], ["C", "2a", 0.1061, 0.5699, 0.9928], ["C", "2a", 0.1968, 0.487, 0.6816], ["C", "2a", 0.2135, 0.7963, 0.4222], ["C", "2a", 0.2367, 0.6059, 0.775], ["C", "2a", 0.3401, 0.1683, 0.8313], ["C", "2a", 0.3662, 0.8649, 0.1079], ["C", "2a", 0.3756, 0.2314, 0.9596], ["C", "2a", 0.4066, 0.8039, 0.2403], ["C", "2a", 0.4484, 0.2042, 0.7311], ["C", "2a", 0.4758, 0.8289, 0.009], ["O", "2a", 0.0234, 0.9049, 0.8774], ["O", "2a", 0.2338, 0.6773, 0.4537], ["O", "2a", 0.3144, 0.4375, 0.3235], ["O", "2a", 0.3736, 0.1824, 0.3691]], "relaxed_in": "r²SCAN+rVV10", "before_relaxation": {"source": "a measured one from the Crystallography Open Database", "space_group": "P2_1", "cell": {"a": 6.771, "b": 10.205, "c": 10.228, "beta": 103.51}, "sites": [["N", "2a", 0.0088, 0, 0.4098], ["N", "2a", 0.0659, 0.6198, 0.8491], ["N", "2a", 0.2204, 0.9604, 0.1018], ["N", "2a", 0.295, 0.8584, 0.3357], ["H", "2a", 0.0134, 0.0723, 0.4625], ["H", "2a", 0.0334, 0.3304, 0.4994], ["H", "2a", 0.0355, 0.7064, 0.8529], ["H", "2a", 0.1112, 0.6306, 0.0504], ["H", "2a", 0.1594, 0.9071, 0.5776], ["H", "2a", 0.1912, 0.4047, 0.7384], ["H", "2a", 0.2305, 0.5152, 0.0035], ["H", "2a", 0.2405, 0.6801, 0.7248], ["H", "2a", 0.2601, 0.0892, 0.7975], ["H", "2a", 0.271, 0.5035, 0.365], ["H", "2a", 0.2971, 0.4758, 0.6366], ["H", "2a", 0.303, 0.4375, 0.26], ["H", "2a", 0.3181, 0.1914, 0.0057], ["H", "2a", 0.352, 0.2555, 0.371], ["H", "2a", 0.3592, 0.5913, 0.8426], ["H", "2a", 0.4357, 0.1543, 0.6406], ["H", "2a", 0.4452, 0.8594, 0.9428], ["H", "2a", 0.497, 0.1675, 0.386], ["Cu", "2a", 0.1717, 0.0229, 0.2688], ["C", "2a", 0.0634, 0.9655, 0.9976], ["C", "2a", 0.0826, 0.881, 0.489], ["C", "2a", 0.1013, 0.5609, 0.9848], ["C", "2a", 0.1912, 0.4837, 0.6856], ["C", "2a", 0.2166, 0.7943, 0.4233], ["C", "2a", 0.2308, 0.6024, 0.7775], ["C", "2a", 0.3543, 0.1568, 0.8177], ["C", "2a", 0.3635, 0.8563, 0.1195], ["C", "2a", 0.3895, 0.2179, 0.9429], ["C", "2a", 0.4026, 0.7975, 0.2486], ["C", "2a", 0.4589, 0.1963, 0.7235], ["C", "2a", 0.4687, 0.8182, 0.0262], ["O", "2a", 0.0352, 0.9031, 0.8899], ["O", "2a", 0.2394, 0.6775, 0.4599], ["O", "2a", 0.2678, 0.4307, 0.3312], ["O", "2a", 0.3761, 0.179, 0.3573]]}}, "values": {"formation_energy_eV_per_atom": -0.299, "energy_above_hull_meV_per_atom": 167, "cohesive_energy_eV_per_atom": 4.64, "band_gap_eV": 1.62, "gap_is_direct": false, "least_direct_gap_eV": 1.65, "density_g_per_cm3": 1.75, "volume_Å3_per_atom": 8.41, "magnetic_order": "antiferromagnetic", "kind_of_order_is_decided_in_this_method": false, "net_moment_μB_per_formula_unit": 0.0, "covalent_groups_of_non_metals_per_formula_unit": {"C12H14N4O2": 1, "H2O": 2}, "dimensions_of_bonding": 0, "is_polar": true, "nearest_neighbours_Å": {"H–O": 0.97, "N–H": 1.02, "H–C": 1.08, "C–O": 1.26, "N–C": 1.32, "C–C": 1.39, "N–Cu": 1.93}, "neighbours": {"N1 and N2": "1 H at 1.02 Å, 2 C at 1.47 to 1.49 Å (C–N–C 114 to 116°) and 1 Cu at 2.03 to 2.04 Å", "N3 and N4": "2 C at 1.32 to 1.40 Å (124 to 126° apart) and 1 Cu at 1.93 to 1.95 Å", "H1": "1 N at 1.02 Å, facing 1 O at 2.06 Å (N–H···O 139°)", "H2, H4, H5, H6, H7, H8, H9, H11, H13, H15, H16 and H17": "1 C at 1.08 to 1.10 Å", "H3": "1 N at 1.02 Å, facing 1 O at 1.88 Å (N–H···O 177°)", "H10 and H18": "1 O at 0.97 Å, facing 1 O at 1.84 to 1.92 Å (O–H···O 169 to 171°)", "H12 and H14": "1 O at 0.99 Å, facing 1 O at 1.68 to 1.69 Å (O–H···O 172 to 173°)", "Cu": "4 N at 1.93 to 2.04 Å and 1 O at 2.19 Å [CuN₄O square pyramid]", "C1 and C5": "1 O at 1.26 Å, 1 N at 1.32 Å (O–C–N 127°) and 1 C at 1.52 to 1.53 Å", "C2, C3, C4 and C6": "2 H at 1.09 to 1.10 Å (106 to 108° apart), 1 N at 1.47 to 1.49 Å and 1 C at 1.52 to 1.53 Å (N–C–C 109 to 114°)", "C7, C9, C11 and C12": "1 H at 1.08 Å and 2 C at 1.39 Å (C–C–C 119 to 121°)", "C8 and C10": "2 C at 1.39 to 1.42 Å and 1 N at 1.40 Å", "O1 and O2": "1 C at 1.26 Å", "O3": "2 H at 0.97 and 0.99 Å (105° apart)", "O4": "2 H at 0.97 and 0.99 Å (106° apart) and 1 Cu at 2.19 Å"}, "lowest_mixture_of_other_formulas": [{"formula": "NH3·H2O", "space_group": "Pbca", "share_of_atoms": 0.538, "formation_energy_eV_per_atom": -0.675}, {"formula": "C", "share_of_atoms": 0.295}, {"formula": "NH4CH2O2N", "space_group": "Ibam", "share_of_atoms": 0.141, "formation_energy_eV_per_atom": -0.731, "structure_is_from": "the Materials Project"}, {"formula": "Cu", "share_of_atoms": 0.026}], "energy_above_that_mixture_meV_per_atom": 167}, "measured": ["Measured at 150 K: a = 6.771 Å, b = 10.205 Å, c = 10.228 Å and β = 103.51° (Inorganic Chemistry, 2007; COD 4307695). The relaxed volume is 4.5% smaller. In the measured cell, the relaxed fractional coordinates put the farthest atom 0.75 Å from its measured place."], "notes_on_the_results": {"notes": ["DFT reaches this structure both by itself and after a learned potential has taken the relaxation's first steps. No distortion of lower symmetry was looked for, except any that an order of spins or orbitals brings, so the crystal may be unstable against one.", "The lowest orders that were compared lie within 1 meV per magnetic atom of each other, so in this method the crystal would order only below about 10 K, if at all, unless other pairs of spins couple more strongly.", "The strongest bonds, judged by their lengths, form separate CuC₁₂O₃N₄H₁₆ and H₂O groups, and the shortest contact between those is H–O at 1.68 Å. Between atoms other than H it is O–O at 2.66 Å.", "The magnetic order is undecided, since the lowest states are too close to rank with confidence.", "The gap depends on the order: in r²SCAN+rVV10 and on the same k-points, another state, with a net moment of 1.0 μB per formula unit, has a gap that is 0.11 eV narrower.", "The band gap is indirect, from the zone-boundary point k = (0, 0.5, 0) to the zone-boundary point k = (0.5, 0.5, −0.5). The least direct gap lies at the zone-boundary point k = (0.5, 0.5, −0.5). Here k is in the reciprocal axes of the conventional cell."]}, "run_times": {"relaxation_and_ground_state": ["The learned potential PET-MAD, first guess at the structure, which DFT may not use (78 atoms): 38 s on 4 vCPUs (Intel Xeon).", "r²SCAN+rVV10 single point, 18 runs: from 12 s (78 atoms, 12 k-points, light settings) to 33 s (156 atoms, 6 k-points, spin-polarised, light settings) on 16 vCPUs, summing to 6.4 min.", "r²SCAN+rVV10 relaxation, 4 runs (78 atoms, spin-polarised): from 71 s (16 k-points, 13 steps) to 1.9 min (60 k-points, 2 steps) on 16 vCPUs (AMD EPYC), summing to 5.6 min.", "r²SCAN+rVV10 single point with band energies, 2 runs (78 atoms, 60 k-points, spin-polarised): 2.8 min (bands at 90 k-points) and 2.9 min (bands at 81 k-points) on 16 vCPUs (AMD EPYC).", "Together these used 4.8 vCPU-hours."]}}